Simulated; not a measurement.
{"material": "amorphous B₃₉Al₃₄Si₂₇ oxide", "family": "silicate glasses and oxynitrides", "design": {"base": "Al", "second": "B", "second_percent": 39, "third": "Si", "third_percent": 27, "fourth": null, "fourth_percent": 0, "nitrogen": 0}, "nominal_atomic_percent": {"Al": 12.9, "B": 14.8, "O": 62.05, "Si": 10.25}, "method": "One cell of this glass, which learned potentials quenched from the melt and DFT then relaxed. One cell's values scatter about the glass's. Springs kept the hot anions from pairing. So fast a quench leaves more disorder than a real glass has, and the composition may really crystallise or unmix. VASP then calculated the cells in r²SCAN+rVV10 at one k-point, without spin. A cell counts as relaxed if no force is over 0.15 eV/Å. A learned potential proposes how the ions follow a strain or a field, and directions in which it slides are pinned. That can leave one cell's modulus a fifth too high. The moduli are Voigt's averages, an upper bound. Neighbours are counted within 1.32 times the cation's usual distance to its three nearest anions, and their means are over the cations. The mean bond length averages each kind of bond's median. The formation energy is from the elements' crystals and molecules, whose runs had their own cutoff and k-meshes, with no correction. The electrons' responses are plain r²SCAN's. The spectrum is of independent electrons on a finer mesh, with the empty bands raised by HSE06's shift. Tauc's line is fitted where α is 30,000 to 200,000 per cm, and no gap is given where it ends well below the cells' lowest transitions. The index is at 633 nm, from ε∞ in a finite field, with that spectrum's dispersion.", "check_against_measurements": {"summary": "Against measurements on dense films and bulk glasses of oxides and oxynitrides, this method's mean error, and its root-mean-square error in a change, were: density 1% low and 5% (45 cases); Young's modulus 18% low and 21% (29 cases); index 1% high and 3% (34 cases); dielectric constant κ 3% low and 37% (76 cases); Tauc gap 13% low and 23% (31 cases, and 1 with no value). Over amorphous materials of all sorts, they were 1% high and 2% for 50 bond lengths, and 1% high and 13% for 53 coordination numbers. No formation energy or thermal conductivity was compared.", "properties": {"density": {"bar": "met", "least_change_taken_as_resolved": "12%"}, "Young's modulus": {"bar": "missed, with an error in a change of 21% (23% among films), against a bar of 11% and 64% for predicting no change", "least_change_taken_as_resolved": "26%"}, "refractive index": {"bar": "missed, with an error in a change of 4.1% among films, against a bar of 3.5% and 19% for predicting no change", "least_change_taken_as_resolved": "7%"}, "dielectric constant κ": {"bar": "missed, with an error in a change of 37% (45% among films), against a bar of 15% and 90% for predicting no change", "least_change_taken_as_resolved": "57%"}, "Tauc gap": {"bar": "missed, with an error in a change of 23%, against a bar of 9% and 39% for predicting no change", "least_change_taken_as_resolved": "26%"}, "mean bond length": {"bar": "missed, with an error in a change of 2.7% among films, against a bar of 2% and 22% for predicting no change", "least_change_taken_as_resolved": "4%"}, "mean coordination number": {"bar": "missed, with an error in a change of 13% (15% among films), against a bar of 10% and 69% for predicting no change", "least_change_taken_as_resolved": "17%"}}}, "atoms_in_the_cell": {"Al": 13, "B": 15, "O": 62, "Si": 10}, "density_g_per_cm3": 2.29, "youngs_modulus_gpa": 45.757, "mean_coordination": 3.579, "mean_bond_length_angstrom": 1.596, "formation_energy_ev_per_atom": -2.826, "static_dielectric_constant": 4.588, "refractive_index": 1.52, "tauc_gap_ev": 6.793, "bulk_modulus_gpa": 37.245, "shear_modulus_gpa": 17.663, "electronic_dielectric_constant": 2.284, "hse06_gap_between_levels_at_gamma_ev": 5.895, "failures": [], "structure_from_the_learned_potential": {"cubic_cell_side_angstrom": 10.918, "positions_angstrom": {"Al": [[3.965, 7.696, 6.34], [3.53, 9.23, 1.185], [4.806, 6.617, 10.482], [8.989, 0.073, 0.653], [8.947, 7.315, 8.455], [8.389, 4.467, 2.778], [9.339, 10.775, 8.668], [1.065, 10.737, 10.244], [2.365, 2.085, 6.431], [3.076, 6.826, 3.382], [4.254, 1.291, 1.589], [5.503, 8.499, 3.667], [2.235, 7.101, 10.162]], "B": [[7.323, 3.974, 9.048], [10.91, 1.951, 7.929], [7.792, 6.664, 4.266], [8.458, 8.681, 10.339], [2.23, 8.897, 8.193], [8.131, 2.843, 6.74], [10.757, 6.308, 6.889], [0.913, 5.543, 4.905], [10.53, 2.711, 2.132], [4.566, 0.082, 9.995], [3.45, 4.776, 6.465], [6.837, 1.316, 1.641], [6.256, 7.134, 7.869], [10.072, 4.241, 5.928], [2.751, 4.335, 9.926]], "O": [[3.168, 9.207, 7.051], [0.723, 2.21, 2.741], [3.482, 6.019, 6.591], [0.76, 6.511, 5.896], [8.434, 5.52, 4.18], [10.184, 10.909, 10.273], [4.333, 10.035, 9.08], [10.649, 8.669, 2.318], [5.675, 6.756, 9.053], [8.373, 7.261, 10.307], [6.635, 9.601, 4.321], [1.6, 1.451, 10.431], [4.498, 2.741, 0.666], [6.201, 6.141, 0.703], [4.066, 7.796, 4.571], [8.956, 9.013, 9.078], [10.551, 2.867, 0.751], [10.488, 2.565, 9.122], [8.022, 10.003, 6.515], [7.557, 6.843, 7.654], [0.875, 10.63, 3.684], [5.561, 7.781, 6.905], [0.927, 2.596, 7.211], [0.116, 4.411, 4.946], [2.294, 7.594, 8.505], [4.88, 8.973, 2.188], [4.232, 10.812, 0.392], [6.57, 6.903, 3.415], [10.007, 5.16, 6.941], [8.167, 7.663, 5.084], [3.266, 5.605, 10.238], [3.686, 7.913, 10.882], [5.851, 1.198, 2.409], [2.358, 8.045, 2.312], [1.468, 4.112, 10.25], [9.376, 9.78, 4.363], [10.525, 7.232, 7.839], [0.834, 7.279, 0.245], [1.876, 5.745, 3.983], [7.4, 1.731, 6.391], [9.425, 3.122, 2.788], [8.668, 5.566, 1.42], [5.077, 1.253, 9.53], [7.678, 0.408, 8.635], [10.382, 0.735, 7.607], [6.116, 3.621, 9.58], [6.604, 4.331, 2.609], [5.559, 10.776, 6.873], [1.691, 9.707, 0.683], [3.439, 3.541, 6.351], [7.737, 1.342, 0.758], [7.809, 3.58, 7.859], [8.038, 4.871, 9.817], [2.258, 1.638, 4.814], [2.935, 0.763, 2.488], [9.736, 0.202, 2.157], [9.168, 3.205, 5.92], [3.557, 3.46, 9.278], [1.545, 9.857, 8.805], [3.2, 0.92, 7.381], [8.131, 9.468, 0.409], [4.307, 5.922, 2.494]], "Si": [[0.582, 2.713, 10.378], [4.829, 2.772, 10.018], [7.103, 0.313, 7.134], [1.683, 1.123, 3.447], [4.112, 10.585, 7.54], [5.87, 5.712, 2.387], [10.381, 10.077, 3.164], [8.016, 9.289, 5.056], [1.018, 8.354, 1.425], [7.837, 5.878, 0.138]]}}, "structure_relaxed_by_dft": {"cubic_cell_side_angstrom": 10.9, "positions_angstrom": {"Al": [[3.965, 7.687, 6.326], [3.533, 9.224, 1.181], [4.803, 6.611, 10.476], [8.966, 0.087, 0.645], [8.926, 7.301, 8.444], [8.384, 4.451, 2.797], [9.306, 10.749, 8.643], [1.058, 10.714, 10.221], [2.36, 2.084, 6.423], [3.083, 6.817, 3.364], [4.246, 1.297, 1.584], [5.504, 8.486, 3.658], [2.233, 7.083, 10.144]], "B": [[7.325, 3.963, 9.034], [10.878, 1.953, 7.902], [7.785, 6.654, 4.28], [8.433, 8.669, 10.321], [2.203, 8.871, 8.17], [8.112, 2.838, 6.721], [10.748, 6.291, 6.887], [0.921, 5.535, 4.884], [10.505, 2.692, 2.136], [4.562, 0.085, 9.973], [3.472, 4.762, 6.471], [6.826, 1.331, 1.645], [6.245, 7.124, 7.858], [10.05, 4.229, 5.9], [2.744, 4.328, 9.913]], "O": [[3.149, 9.189, 7.028], [0.73, 2.204, 2.736], [3.522, 6.004, 6.594], [0.768, 6.499, 5.886], [8.426, 5.506, 4.194], [10.158, 10.88, 10.248], [4.324, 10.014, 9.061], [10.626, 8.662, 2.314], [5.663, 6.751, 9.045], [8.379, 7.243, 10.295], [6.628, 9.595, 4.312], [1.59, 1.447, 10.406], [4.494, 2.747, 0.657], [6.213, 6.133, 0.705], [4.067, 7.781, 4.558], [8.912, 9.002, 9.049], [10.519, 2.844, 0.751], [10.461, 2.566, 9.1], [8.002, 9.987, 6.523], [7.545, 6.805, 7.641], [0.875, 10.613, 3.683], [5.556, 7.799, 6.903], [0.91, 2.599, 7.176], [0.111, 4.41, 4.914], [2.279, 7.568, 8.484], [4.885, 8.952, 2.176], [4.234, 10.799, 0.392], [6.568, 6.891, 3.418], [10.001, 5.137, 6.93], [8.155, 7.656, 5.097], [3.272, 5.591, 10.233], [3.679, 7.906, 10.862], [5.838, 1.211, 2.413], [2.357, 8.042, 2.313], [1.457, 4.109, 10.234], [9.362, 9.775, 4.368], [10.511, 7.211, 7.843], [0.834, 7.262, 0.248], [1.892, 5.735, 3.972], [7.368, 1.729, 6.378], [9.396, 3.09, 2.794], [8.674, 5.558, 1.445], [5.073, 1.257, 9.504], [7.651, 0.418, 8.632], [10.335, 0.739, 7.582], [6.102, 3.632, 9.546], [6.603, 4.316, 2.608], [5.535, 10.762, 6.856], [1.686, 9.696, 0.679], [3.434, 3.528, 6.35], [7.715, 1.354, 0.751], [7.813, 3.564, 7.849], [8.046, 4.839, 9.826], [2.277, 1.636, 4.805], [2.932, 0.748, 2.474], [9.71, 0.208, 2.151], [9.141, 3.196, 5.884], [3.541, 3.451, 9.248], [1.518, 9.832, 8.785], [3.171, 0.914, 7.384], [8.111, 9.458, 0.413], [4.311, 5.921, 2.469]], "Si": [[0.572, 2.712, 10.359], [4.823, 2.778, 9.986], [7.075, 0.317, 7.127], [1.689, 1.118, 3.443], [4.089, 10.56, 7.521], [5.877, 5.704, 2.381], [10.36, 10.066, 3.163], [8.003, 9.281, 5.059], [1.017, 8.344, 1.424], [7.851, 5.86, 0.151]]}}, "run_times": ["melt and quench on the learned potential PET-MAD-S 1.6 (with VASP's single points, to correct its pressure), 6 runs (100 to 103 atoms): 5,797 to 6,289 s each on 4 vCPUs (AMD EPYC).", "r²SCAN+rVV10 relaxation in VASP, 6 runs (100 to 103 atoms): 190 to 1,234 s each on 16 vCPUs (AMD EPYC, Intel Xeon).", "r²SCAN response to a field in VASP, 4 runs (100 to 103 atoms): 578 to 1,537 s each on 16 vCPUs (AMD EPYC, Intel Xeon).", "r²SCAN response to a field in VASP (again, by damped steps, as the Born charges had missed their sum rule) (100 atoms): 1,757 s on 16 vCPUs (AMD EPYC).", "r²SCAN+rVV10 force constants in VASP, 4 runs (100 to 103 atoms): 413 to 682 s each on 16 vCPUs (AMD EPYC).", "r²SCAN+rVV10 elastic constants in VASP, 6 runs (100 to 103 atoms): 541 to 1,231 s each on 16 vCPUs (AMD EPYC, Intel Xeon).", "HSE06 levels in VASP, 4 runs (100 to 103 atoms): 74 to 182 s each on 16 vCPUs (AMD EPYC, Intel Xeon).", "r²SCAN optical spectrum in VASP, 4 runs (100 to 103 atoms): 329 to 515 s each on 16 vCPUs (AMD EPYC, Intel Xeon)."]}